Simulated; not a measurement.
{"formula": "Cu3V2O8", "space_group": "P2_1/c", "property": "vacancy", "of": {"defect": "V vacancy", "charge": 0}, "method": {"name": "r²SCAN supercell, relaxed in a fixed cell", "program": "dft", "known_error": "In 25 pure metals the vacancy's energy was 0.3 eV from the measured one on average and up to 1.1 eV off, and five vacancies other than O's in compounds with a gap were 0.2 to 1.1 eV too low; no alloy or metallic compound was checked, and of magnetic compounds only two oxides, whose O vacancies were 0.3 and 0.9 eV too high."}, "notes": ["Those differ slightly, which adds to the error of any difference between the runs, and can by itself fail a check.", "It is in an antiferromagnetic supercell of 78 atoms that repeats every 10.1 Å.", "In the compound the chemical potential of V is at most its element's, and wherever it is lower, the vacancy costs less by as much.", "Only the neutral defect was calculated, though in a crystal with a gap a charged one may cost less.", "The remaining notes are on the crystal's structure and ground state.", "r²SCAN can choose the wrong magnetic order, or give one to a crystal that really has none."], "caution": "The crystal's structure or ground state is in some doubt; see the notes after the results.", "values": {"formation_energy_with_its_atom_put_in_its_element_eV": 11.65, "the_same_with_no_atom_moved_eV": 14.73, "element_as": "bcc V (space group Im-3m)", "change_of_net_moment_muB": 1.0}, "structure": {"cell": {"a": 6.226, "b": 7.924, "c": 6.445, "beta": 110.22}, "sites": [["Cu", "2a", 0, 0, 0], ["Cu", "4e", 0.263, 0.2434, 0.3946], ["V", "4e", 0.2543, 0.6168, 0.1466], ["O", "4e", 0.0242, 0.7375, 0.5474], ["O", "4e", 0.2314, 0.0103, 0.8596], ["O", "4e", 0.248, 0.0045, 0.4322], ["O", "4e", 0.4938, 0.224, 0.2636]], "relaxed_in": "r²SCAN", "starting_structure": "a measured one from the Crystallography Open Database"}, "ground_state": {"method": "r²SCAN", "program": "dft", "energy_above_hull_meV_per_atom": 1, "magnetic_order": "antiferromagnetic"}, "notes_on_the_results": {"notes": ["Relaxing moves the nearest atoms: 4 O by between 1.15 Å inwards and 0.84 Å outwards. That counts only the distance from the site, and the whole move is up to 1.76 Å. The distances that shorten by 0.4 Å or more, to under 3.6 Å, are 1 Cu–O from 2.79 to 1.87 Å, 1 O–O from 2.74 to 1.26 Å, 1 Cu–O from 2.79 to 2.19 Å, 1 O–O from 2.79 to 1.50 Å, 1 Cu–O from 3.56 to 2.90 Å, 1 Cu–O from 4.44 to 3.00 Å and 12 more, which may include new bonds. One further O atom moves by 0.6 Å.", "The crystal's gap in r²SCAN is 1.16 eV, and the vacancy leaves 2.0 electrons in it, about 0.4 eV above the valence band, and 1.0 empty states in it, about 0.7 eV above the valence band. Further empty levels lie down to about 0.2 eV under the conduction band, and further filled levels lie up to about 0.2 eV above the valence band.", "One V lies 6.3 Å away, about as far as the supercell reaches, yet its bond to one O, which is 4.7 Å from the defect, goes from 1.78 to 1.89 Å. So the distortion may be that of the defect and its copies together, and a lone one's may differ. A learned potential (PET-OMat) gave DFT its first guess. It also pushed the atoms around this vacancy to look for other minima, and the lowest that it reached in that way led DFT to a higher form. Six further starting structures for DFT had a new bond or two between the vacancy's anions. Those gave no clearly lower form. Also relaxed: the same site from a starting structure with bonded anions, 0.19 eV higher (its largest move is O's 1.40 Å, its shortest new contact is O–O at 1.24 Å and its highest filled level lies about 0.5 eV above the valence band); the same site from a pushed guess, 0.25 eV higher (its largest move is O's 1.83 Å, its shortest new contact is O–O at 1.34 Å and its highest filled level lies about 0.6 eV above the valence band); the same site from a starting structure with bonded anions, 0.66 eV higher (its largest move is O's 1.67 Å, its shortest new contact is O–O at 1.28 Å and its highest filled level lies about 0.9 eV above the valence band); the same site from a starting structure with bonded anions, 0.78 eV higher; the same site from a starting structure with bonded anions, 0.84 eV higher; the same site from a starting structure with bonded anions, 0.94 eV higher; the same site from a starting structure with bonded anions, 1.35 eV higher; the same site from the undistorted crystal, 2.28 eV higher.", "The remaining notes are on the crystal's structure and ground state.", "Without a U, the gap in r²SCAN of a compound with moments on an open d shell can be several times too narrow."]}, "run_times": {"this_property": ["The learned potential PET-OMat, relaxations of a supercell with a vacancy (77 atoms, 1 defect position): 2.2 min on 16 vCPUs (AMD EPYC).", "r²SCAN relaxation in a fixed cell, 10 runs (8 k-points, spin-polarised): from 61 s (77 atoms, 6 steps) to 4.3 min (77 atoms, 10 steps) on 16 vCPUs (AMD EPYC), summing to 28 min.", "r²SCAN single point, 2 runs (77 atoms, 8 k-points, spin-polarised): 3.7 to 4.9 min each on 16 vCPUs (AMD EPYC).", "r²SCAN single point, 12 runs (spin-polarised): from 11 s (26 atoms, 24 k-points) to 2.1 min (77 atoms, 3×3×3 k-mesh) on 16 vCPUs (AMD EPYC), summing to 13 min.", "r²SCAN relaxation in a fixed cell (77 atoms, 8 k-points, spin-polarised, 13 steps): 36 min on 16 vCPUs (AMD EPYC).", "Together these used 23 vCPU-hours.", "Its runs, timed or not, include those on the perfect crystal, but not any shared ones behind its element's energy."]}}